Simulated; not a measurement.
{"formula": "Sc3InN", "space_group": "Pm-3m", "property": "core-level binding energy in X-ray photoemission", "of": {"line": "N 1s"}, "method": {"name": "HSE06 without the valence electrons' spin–orbit coupling, with a core electron lifted to the Fermi level on one atom in a supercell of 40 atoms, and the valence electrons relaxed (ΔSCF)", "program": "dft", "known_error": "In our tests without moments, this calculation in HSE06 missed 25 measured lines of B to Ti by 0.45 eV on average, mostly on the low side."}, "notes": ["The energies are the calculation's own, with no measured line to set their scale. In the supercell, the DFT code's search for a lower state of the electrons was off. Satellites, vibrations and surfaces are left out."], "values": {"binding_energy_from_the_fermi_level_eV": 396.58, "counted_from": "the Fermi level"}, "structure": {"cell": {"a": 4.455}, "sites": [["Sc", "3c", 0, 0.5, 0.5], ["In", "1a", 0, 0, 0], ["N", "1b", 0.5, 0.5, 0.5]], "relaxed_in": "r²SCAN", "starting_structure": "a measured one from the Crystallography Open Database"}, "ground_state": {"method": "r²SCAN", "program": "dft", "energy_above_hull_meV_per_atom": 0, "magnetic_order": "none"}, "notes_on_the_results": {"notes": ["The same calculation in plain r²SCAN gives 396.81 eV. Part of that difference is the core's own, and alike in all of the element's crystals."]}, "run_times": {"this_property": ["HSE06 single point (5 atoms, 256 k-points): 19 s on 16 vCPUs (AMD EPYC).", "HSE06 ΔSCF core-level binding energy from a ground state and a spin-polarised core-hole run (40 atoms, 32 k-points): 9.5 min on 16 vCPUs (AMD EPYC).", "r²SCAN single point (5 atoms, 256 k-points): 1 s on 4 vCPUs (AMD EPYC).", "r²SCAN ΔSCF core-level binding energy from a ground state and a spin-polarised core-hole run (40 atoms, 32 k-points): 24 s on 16 vCPUs (AMD EPYC).", "Together these used 2.7 vCPU-hours."]}}